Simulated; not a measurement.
{"formula": "Ge4Te3Se", "space_group": "R3m", "property": "phonon-limited carrier mobility", "of": {"carriers": "electrons"}, "method": {"name": "An attempt at the iterated Boltzmann equation with all phonons and electron–phonon matrix elements in PBEsol at the structure given, dipoles and quadrupoles included, on bands that our own script fitted to HSE06's, with spin–orbit coupling in the bands but not in the permittivities", "program": "ABINIT 10.8.3, and our DFT code for HSE06's bands"}, "notes": ["The mobility is the ordered model's. Order can split the bands' edges, and scattering by disorder is left out, so the disordered alloy's may be several times lower."], "caution": "Some of these results are doubtful; see the notes after them.", "structure": {"cell": {"a": 8.236, "c": 10.785}, "sites": [["Ge", "3a", 0, 0, 0], ["Ge", "9b", 0.1575, 0.8425, 0.3335], ["Te", "9b", 0.1664, 0.8336, 0.802], ["Se", "3a", 0, 0, 0.4559]], "relaxed_in": "r²SCAN+rVV10", "starting_structure": "an ordered model of a disordered alloy, made by putting other elements into a structure from the Materials Project or the Crystallography Open Database and relaxing it with the learned potential PET-OMat"}, "values": {"drift_mobility_300K_cm2_per_V_s": null}, "ground_state": {"method": "r²SCAN+rVV10", "program": "our DFT code", "energy_above_hull_meV_per_atom": 47, "magnetic_order": "none"}, "notes_on_the_results": {"notes": ["No value is given, since with spin–orbit coupling, PBEsol leaves only 0.21 eV between the valence and conduction states at the band edge, and may even have them in the wrong order, and since our fit of PBEsol's bands to HSE06's misses some of HSE06's levels near the edge by too much.", "The run's numbers follow all the same, and may be far off. Its mobility at 300 K came out at 230 cm²/(V s) as a mean over directions, with 160 in the basal plane and 370 along c.", "The electrons lie in one valley at the zone-boundary point k = (0, 0, 1.5) in the cell's reciprocal vectors.", "Averaged over the electrons at 300 K, their conductivity mass is 0.39 mₑ as a mean over directions and their density-of-states mass 0.62 mₑ. The mobility and that conductivity mass imply that they lose their momentum every 51 fs.", "With PBEsol's gap widened by 0.28 eV, and without spin–orbit coupling, the electronic permittivity is 29.6 and the static one 61.1 as a mean over directions. The difference between their inverses, 0.017, and the polar phonons' energy set how strongly those of long wavelength scatter. The highest phonon has 24 meV, though the polar ones that scatter most may lie lower. At shorter wavelengths the scattering keeps more of PBEsol's own screening.", "With a third as many wavevectors for the carriers, the mobility is 12% higher, so a finer mesh would probably lower it further.", "The remaining notes are on the crystal's structure and ground state.", "In r²SCAN+rVV10, a gap as narrow as this crystal's is often half the real one, or less."], "on_the_method": {"known_error": "It leaves out defects, dopants, polarons and two-phonon scattering, and our tests, in which ten mobilities came out 0.7 to 3.2 times those measured, had no run that failed a check, as this one did."}}, "run_times": {"this_property": ["ABINIT, PBEsol search for band valleys with its ground state (8 atoms, bands with spin–orbit coupling): 26 min on 32 vCPUs (Intel Xeon).", "ABINIT, PBEsol DFPT electron–phonon coupling with its ground state and iterative Boltzmann mobilities (8 atoms, 3×3×3 q-mesh, k-meshes up to 38×38×38 near the band edge, bands with spin–orbit coupling): 2.5 h on 60 vCPUs (Intel Xeon)."]}}